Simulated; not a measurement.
{"formula": "BaMoOF4", "space_group": "Pbcm", "property": "Bader charges", "method": {"name": "r²SCAN+U (U = 2.7 eV on Mo), with Bader's analysis of the density", "program": "our DFT code", "known_error": "In our tests on over 100 crystals, our DFT code's and VASP's mean charges of an element differed by 0.01 e in the median, and by about 0.3 e at most, in perchlorates, where our DFT code's match a calculation with all the electrons."}, "notes": ["A Bader charge is not an oxidation state: in a salt it's usually smaller, and in an alloy it also counts how the atoms share the space.", "Our own script averages the atoms' charges, and gives any maximum of the density on a bond between two like atoms of a non-metal or metalloid to those atoms.", "The remaining notes are on the crystal's structure and ground state.", "The gap in r²SCAN+U may be too narrow, but a U on Mo or W can also open a gap in a crystal that is really a metal.", "r²SCAN+U can choose the wrong magnetic order, or give one to a crystal that really has none."], "caution": "The crystal's structure or ground state is in some doubt; see the notes after the results.", "values": {"mean_charges_e": {"Ba": 1.76, "Mo": 2.48, "O": -1.15, "F": -0.77}, "mean_basin_volumes_Å3": {"Ba": 23.9, "Mo": 10.5, "O": 13.6, "F": 14.1}}, "structure": {"cell": {"a": 5.198, "b": 14.048, "c": 5.72}, "sites": [["Ba", "4d", 0.2401, 0.0917, 0.25], ["Mo", "4d", 0.1889, 0.8246, 0.25], ["O", "4c", 0.9493, 0.25, 0], ["F", "4d", 0.1135, 0.4181, 0.25], ["F", "4d", 0.4817, 0.2509, 0.25], ["F", "8e", 0.3329, 0.5796, 0.5173]], "relaxed_in": "r²SCAN+U (U = 2.7 eV on Mo)", "starting_structure": "a guess, made by putting other elements into another crystal's structure, and relaxing or resizing it with learned potentials"}, "ground_state": {"method": "r²SCAN+U", "program": "our DFT code", "energy_above_hull_meV_per_atom": 0, "magnetic_order": "ferromagnetic", "kind_of_order_is_decided_in_this_method": false}, "notes_on_the_results": {"notes": ["The remaining notes are on the crystal's structure and ground state.", "The magnetic order is undecided, since the lowest states are too close to rank with confidence."]}, "run_times": {"this_property": ["Our DFT code, r²SCAN+U single point with Bader charges (28 atoms, 100 k-points, spin-polarised): 46 s on 16 vCPUs (AMD EPYC)."]}}